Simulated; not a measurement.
{"subject": "Diffusion of W in place of Rh, with one Rh vacancy, along the Σ3 (112)[1-10] symmetric tilt boundary of RhAl (CsCl type)", "series": ["Vacancies, alone or with a guest, diffusing along the Σ3 (112)[1-10] symmetric tilt boundary of RhAl (CsCl type), in which the moving element changes", "Diffusion of W in place of Rh, with one Rh vacancy, along grain boundaries of RhAl (CsCl type), in which the boundary changes"], "method": "Plane-wave PAW r²SCAN, at a cutoff of 450 eV, with no spin–orbit coupling, zero-point energy, tunnelling or entropy. The periodic cell has 192 sites and one defect, 9.9 Å from its images. Its size is fixed, as are the atoms at its second boundary, 14.8 Å away. The perfect crystal's cell has 128 sites, and meshes that are about as dense. The perfect crystal's lowest form was also relaxed in r²SCAN in a cell of 432 sites. That changes its lowest energy by -0.20 eV in r²SCAN, and the segregation energies count from there. PBEsol and RPBE take r²SCAN's change. The perfect crystal's barriers are still the smaller cell's. A learned potential proposed the defect's forms and the hops between them, some of several atoms at once, within about 4.5 Å of the boundary. An optimiser of ours then relaxed on r²SCAN's forces the forms that might be lowest, and the forms and saddles of the lowest routes, aiming at 0.03 eV/Å, on 4 k-points and with a Gaussian smearing of 0.25 eV. Those runs had no spin. It passed by those of the host's hops that the potential, corrected by the case's DFT results, put about 0.3 eV or more under their route's top. Hops in which atoms pass from site to site in a ring round the cell, or that take an antisite about half its width from the rest of the defect, were left out. Each relaxed hop was traced from end to end, in steps that move no atom by more than about 1 Å, so a short one may have no points but its ends and its top. No frequencies were calculated. Each energy is a single point on 22 k-points, with a search for lower electronic states, extrapolated from a smearing of 0.15 eV. There the program solves a few k-points and interpolates to the rest, and the search's trials take a coarser mesh. The other methods are such single points on r²SCAN's deciding structures, on 22 k-points, scaled to their own volume of RhAl: PBEsol (360 eV, lengths × 0.9977) and RPBE (360 eV, lengths × 1.0142). Lengths, charges and moments are r²SCAN's. A route is a chain of hops that carries W on without end, at least partly along the named direction, and its migration barrier is its highest point over that defect's lowest form. A guest and its vacancy or extra atom travel together, within about half the cell's width, so routes on which they part are left out. Of the host's atoms only Rh was sent from site to site, so forms and routes with antisites weren't sought, though any that turned up count. They could raise or lower the barrier. Each migration barrier counts from the lowest state in its own cell, so where the boundary binds the mover it can have a higher one than the crystal and still carry more.", "known_errors": "In random cases without a gap, a second search, twice as hard and on another potential, changed the easiest direction's value by 0.03 eV on average (2% of the mean value), and by over 0.1 eV in 4 of 32, and the other direction's by 0.02 eV on average (1% of the mean value), and by over 0.1 eV in 3 of 32. In tests, mostly of metals' grain boundaries, a new search in a cell of about twice the area changed the easiest direction's value by 0.15 eV on average (8% of the mean value), and by over 0.1 eV in 7 of 12, and the other direction's by 0.13 eV on average (6% of the mean value), and by over 0.1 eV in 3 of 11. One ordered boundary or interface at 0 K isn't a real one, which is more disordered and has many routes. ", "lab_check": "Too few measurements could be compared to pass or fail our migration barriers in conducting compounds. The mean error of r²SCAN was 1.56 eV for 3 loosely measured activation energies of guests in films of TiN (205% of their size, with all of ours too high). Such measurements disagree widely, and a film may have open gaps between its grains.", "clean_boundary": {"method": "r²SCAN", "crystal": "CsCl type", "sigma": 3, "disorientation_deg": 60.0, "energy_J_m2": 0.646, "excess_volume_A": 0.18, "work_of_separation_J_m2": 3.93, "roomiest_hole_radius_A": 1.9, "roomiest_hole_radius_in_the_bulk_A": 1.67, "repeat_in_coincidence_cells": 1, "found_by": "A search of 1,212 trials on interatomic potentials, ranked by the learned PET-MAD, varied the grains' slide, the boundary's number of atoms and its repeat, at the crystal's composition. r²SCAN relaxed the lowest candidates, and this is the lowest of those that ended soundly, or the simplest that ties with it."}, "doubts": ["Some of these results are doubtful; see the notes after them."], "in_the_perfect_crystal": [{"defect": "W in place of Rh, with one Rh vacancy", "searched": {"PET-MAD": {"starts": 20, "forms": 4, "paths": 13}, "r²SCAN": {"forms": 3, "paths": 2}}, "forms": [{"form": "A", "W": {"neighbours_A": {"Al": [2.58, 2.58, 2.58, 2.58, 2.59, 2.59, 2.59, 2.6], "Rh": [3.01, 3.01, 3.03, 3.03, 3.05, 3.05]}, "next_atom_beyond_those_A": 4.21, "Voronoi_volume_A3": 13.5, "from_the_nearest_Rh_site_A": 0.04, "Bader_charge_e": -2.56}, "emptiest_Rh_site_before_it_was_emptied": {"neighbours_A": {"Al": [2.58, 2.58, 2.58, 2.58, 2.58, 2.58, 2.58, 2.58], "Rh": [2.98, 2.98, 2.98, 2.98, 2.98, 2.98]}, "next_atom_beyond_those_A": 4.21, "Voronoi_volume_A3": 13.2}, "nearest_atom_to_that_site_now_A": 2.47, "W_to_that_A": 4.18, "over_the_lowest_form_eV": {"r²SCAN": 0.0}}, {"form": "B", "W": {"neighbours_A": {"Al": [2.56, 2.56, 2.56, 2.56, 2.58, 2.58, 2.58, 2.58], "Rh": [3.0, 3.02, 3.02, 3.02, 3.02]}, "next_atom_beyond_those_A": 4.21, "Voronoi_volume_A3": 13.4, "from_the_nearest_Rh_site_A": 0.02, "Bader_charge_e": -3.19}, "emptiest_Rh_site_before_it_was_emptied": {"neighbours_A": {"Al": [2.58, 2.58, 2.58, 2.58, 2.58, 2.58, 2.58, 2.58], "Rh": [2.98, 2.98, 2.98, 2.98, 2.98, 2.98]}, "next_atom_beyond_those_A": 4.21, "Voronoi_volume_A3": 13.2}, "nearest_atom_to_that_site_now_A": 2.45, "W_to_that_A": 3.0, "over_the_lowest_form_eV": {"r²SCAN": 0.48}}], "main_hops": [{"hop": 1, "between_forms": ["B", "B"], "atoms_that_move_A": [["W", 3.02]], "W_at_the_top": {"neighbours_A": {"Al": [2.42, 2.42, 2.42, 2.42]}, "next_atom_beyond_those_A": 3.31, "Voronoi_volume_A3": 17.5, "Bader_charge_e": -1.4}, "top_over_its_two_ends_eV": {"r²SCAN": [3.32, 3.32]}, "top_over_the_lowest_form_eV": {"r²SCAN": 3.8}}], "lowest_route_in_any_direction": {"hops_in_a_repeat": 5, "repeat_A": 2.98, "highest_hop": 1, "migration_barrier_eV": {"r²SCAN": 3.8, "PBEsol": 3.74, "RPBE": 3.51}}}], "at_the_boundary": [{"defect": "W in place of Rh, with one Rh vacancy", "searched": {"PET-MAD": {"starts": 76, "forms": 73, "paths": 325}, "r²SCAN": {"forms": 19, "paths": 16, "further_tops_looked_at": 2}}, "forms": [{"form": "A", "W": {"height_A": 0.01, "neighbours_A": {"Al": [2.58, 2.65, 2.66, 2.66, 2.69, 2.69, 2.69, 2.7], "Rh": [2.96, 2.97, 2.97, 2.99, 3.09, 3.12]}, "next_atom_beyond_those_A": 4.19, "Voronoi_volume_A3": 14.4, "from_the_nearest_Rh_site_A": 0.07, "Bader_charge_e": -2.33}, "emptiest_Rh_site_before_it_was_emptied": {"height_A": 1.37, "neighbours_A": {"Al": [2.5, 2.53, 2.53, 2.56, 2.6, 2.66, 2.66], "Rh": [2.75, 2.95, 2.95, 2.97, 3.03, 3.03]}, "next_atom_beyond_those_A": 3.73, "Voronoi_volume_A3": 13.7}, "nearest_atom_to_that_site_now_A": 2.4, "W_to_that_A": 4.33, "over_the_lowest_form_eV": {"r²SCAN": 0.0}}, {"form": "B", "W": {"height_A": 0.01, "neighbours_A": {"Al": [2.57, 2.63, 2.64, 2.64, 2.65, 2.66, 2.67, 2.71], "Rh": [2.93, 2.95, 2.98, 3.09, 3.12]}, "next_atom_beyond_those_A": 4.17, "Voronoi_volume_A3": 14.5, "from_the_nearest_Rh_site_A": 0.1, "Bader_charge_e": -2.78}, "emptiest_Rh_site_before_it_was_emptied": {"height_A": 1.37, "neighbours_A": {"Al": [2.5, 2.53, 2.53, 2.56, 2.6, 2.66, 2.66], "Rh": [2.75, 2.95, 2.95, 2.97, 3.03, 3.03]}, "next_atom_beyond_those_A": 3.73, "Voronoi_volume_A3": 13.7}, "nearest_atom_to_that_site_now_A": 2.42, "W_to_that_A": 3.05, "over_the_lowest_form_eV": {"r²SCAN": 0.52}}, {"form": "C", "W": {"height_A": 1.23, "neighbours_A": {"Rh": [2.6, 3.02, 3.02, 3.03, 3.04, 3.08], "Al": [2.61, 2.62, 2.63, 2.64, 2.65, 2.66, 2.67]}, "next_atom_beyond_those_A": 3.57, "Voronoi_volume_A3": 14.3, "from_the_nearest_Rh_site_A": 0.15, "Bader_charge_e": -1.74, "moment_muB": 0.46}, "emptiest_Rh_site_before_it_was_emptied": {"height_A": 2.51, "neighbours_A": {"Al": [2.56, 2.56, 2.57, 2.57, 2.59, 2.59, 2.59, 2.65], "Rh": [2.95, 2.95, 2.98, 2.98, 3.0, 3.05]}, "next_atom_beyond_those_A": 4.19, "Voronoi_volume_A3": 13.3}, "nearest_atom_to_that_site_now_A": 2.42, "W_to_that_A": 4.23, "over_the_lowest_form_eV": {"r²SCAN": 0.81}}, {"form": "D", "W": {"height_A": 1.16, "neighbours_A": {"Rh": [2.53], "Al": [2.61, 2.62, 2.63, 2.64, 2.65, 2.67, 2.69]}, "next_atom_beyond_those_A": 3.02, "Voronoi_volume_A3": 14.7, "from_the_nearest_Rh_site_A": 0.22, "Bader_charge_e": -1.94}, "emptiest_Rh_site_before_it_was_emptied": {"height_A": 0.0, "neighbours_A": {"Al": [2.57, 2.59, 2.62, 2.62, 2.64, 2.64, 2.64, 2.64], "Rh": [3.03, 3.03, 3.03, 3.03, 3.05, 3.05]}, "next_atom_beyond_those_A": 4.21, "Voronoi_volume_A3": 14.0}, "nearest_atom_to_that_site_now_A": 2.52, "W_to_that_A": 2.96, "over_the_lowest_form_eV": {"r²SCAN": 1.46}}], "main_hops": [{"hop": 1, "between_forms": ["D", "one that isn't listed"], "atoms_that_move_A": [["Rh", 3.07]], "Rh_at_the_top": {"height_A": 0.77, "neighbours_A": {"Al": [2.28, 2.32, 2.46, 2.66], "Rh": [2.68]}, "next_atom_beyond_those_A": 3.21, "Voronoi_volume_A3": 17.4, "Bader_charge_e": -1.71}, "top_over_the_lowest_form_eV": {"r²SCAN": 3.61}}, {"hop": 2, "between_forms": ["B", "D"], "atoms_that_move_A": [["W", 2.98]], "W_at_the_top": {"height_A": 0.67, "neighbours_A": {"Al": [2.45, 2.47, 2.51, 2.74], "Rh": [2.52]}, "next_atom_beyond_those_A": 3.23, "Voronoi_volume_A3": 18.0, "Bader_charge_e": -1.29, "moment_muB": 0.82}, "top_over_its_two_ends_eV": {"r²SCAN": [3.13, 2.2]}, "top_over_the_lowest_form_eV": {"r²SCAN": 3.66}}, {"hop": 3, "between_forms": ["one that isn't listed", "one that isn't listed"], "atoms_that_move_A": [["Rh", 3.01]], "Rh_at_the_top": {"height_A": 1.85, "neighbours_A": {"Al": [2.34, 2.35, 2.35, 2.35]}, "next_atom_beyond_those_A": 3.3, "Voronoi_volume_A3": 17.2, "Bader_charge_e": -1.7}, "top_over_the_lowest_form_eV": {"r²SCAN": 3.74}}, {"hop": 4, "between_forms": ["D", "C"], "atoms_that_move_A": [["Rh", 3.08]], "Rh_at_the_top": {"height_A": 1.21, "neighbours_A": {"Al": [2.36, 2.36, 2.36, 2.37]}, "next_atom_beyond_those_A": 3.18, "Voronoi_volume_A3": 17.4, "Bader_charge_e": -1.9}, "top_over_its_two_ends_eV": {"r²SCAN": [2.44, 3.09]}, "top_over_the_lowest_form_eV": {"r²SCAN": 3.9}}], "lowest_route_along_[1-10]": {"hops_in_a_repeat": 10, "repeat_A": {"[1-10]": 4.21, "[11-1]": 0.0}, "highest_hop": 3, "migration_barrier_eV": {"r²SCAN": 3.74, "PBEsol": 3.66, "RPBE": 3.3}}, "lowest_route_along_[11-1]": {"hops_in_a_repeat": 17, "repeat_A": {"[1-10]": 0.0, "[11-1]": 5.16}, "highest_hop": 4, "migration_barrier_eV": {"r²SCAN": 3.9, "PBEsol": 3.83, "RPBE": 3.47}}}], "result": {"in the perfect crystal": {"migration_barrier_eV": {"r²SCAN": 3.8, "PBEsol": 3.74, "RPBE": 3.51}}, "along [1-10]": {"migration_barrier_eV": {"r²SCAN": 3.74, "PBEsol": 3.66, "RPBE": 3.3}}, "along [11-1]": {"migration_barrier_eV": {"r²SCAN": 3.9, "PBEsol": 3.83, "RPBE": 3.47}}, "segregation_energy_eV_negative_if_bound": {"r²SCAN": -0.56, "PBEsol": -0.5, "RPBE": -0.45}, "easiest_top_over_the_lowest_state_in_the_perfect_crystal_eV": {"r²SCAN": 3.18, "PBEsol": 3.15, "RPBE": 2.84}, "easiest_direction_less_the_perfect_crystal_eV": {"r²SCAN": -0.06, "PBEsol": -0.08, "RPBE": -0.21}, "agreement": "The methods agree on the sign. In r²SCAN, PBEsol and RPBE the migration barrier is lower along the boundary. They span 0.15 eV, or 71% of the largest.", "with_the_segregation_energy_counted": {"about": "That difference plus the segregation energy is the change in the activation energy of the flux that this defect carries, while it's dilute and in equilibrium with the perfect crystal. A strongly bound one soon fills its sites, and then gains less. Another defect may carry more.", "easiest_direction_less_the_perfect_crystal_eV": {"r²SCAN": -0.63, "PBEsol": -0.59, "RPBE": -0.67}, "agreement": "The methods agree on the sign. In r²SCAN, PBEsol and RPBE that flux has a lower activation energy along the boundary. They span 0.08 eV, or 12% of the largest."}, "log10_rates": {"about": "The common logarithm of (kT/h) exp(−E/kT), per second, with that migration barrier as E. The prefactor is assumed, and entropies and correlation are left out, so it may be off by a few powers of ten. It's for a defect that is already there.", "at_100_C": {"easiest direction": {"r²SCAN": -37.6, "PBEsol": -36.5, "RPBE": -31.7, "spread": 5.9}, "perfect crystal": {"r²SCAN": -38.4, "PBEsol": -37.6, "RPBE": -34.5, "spread": 3.9}}, "at_400_C": {"easiest direction": {"r²SCAN": -14.9, "PBEsol": -14.3, "RPBE": -11.6, "spread": 3.3}, "perfect crystal": {"r²SCAN": -15.3, "PBEsol": -14.9, "RPBE": -13.1, "spread": 2.2}}}}, "structures": {"of": "W in place of Rh, with one Rh vacancy, at the boundary, relaxed in r²SCAN", "cell_A": [[8.4246, 5.159, 0.0], [-8.4246, 5.159, 0.0], [0.0, 0.0, 29.5467]], "boundary_at_z_A": 14.77, "symbols": "Al Al Al Al Al Al Al Al Al Al Al Al Rh Rh Rh Rh Rh Rh Rh Rh Rh Rh Rh Rh Al Al Al Al Al Al Al Al Al Al Al Al Al Al Al Al Al Al Al Al Al Al Al Al Al Al Al Al Al Al Al Al Al Al Al Al Al Al Al Al Al Al Al Al Al Al Al Al Al Al Al Al Al Al Al Al Al Al Al Al Al Al Al Al Al Al Al Al Al Al Al Al Al Al Al Al Al Al Al Al Al Al Al Al Rh Rh Rh Rh Rh Rh Rh Rh Rh Rh Rh Rh Rh Rh Rh Rh Rh Rh Rh Rh Rh Rh Rh Rh Rh Rh Rh Rh Rh Rh Rh Rh Rh Rh Rh Rh Rh Rh Rh Rh Rh Rh Rh Rh Rh Rh Rh Rh Rh Rh Rh Rh Rh Rh Rh Rh Rh Rh Rh Rh Rh Rh Rh Rh Rh Rh Rh Rh Rh Rh Rh Rh Rh Rh Rh Rh Rh Rh Rh Rh Rh Rh W", "lowest_form_A": [[-2.11, 5.2, 0.0], [-4.21, 6.93, 1.34], [-4.21, 6.93, 28.21], [2.11, 0.04, 0.0], [0.0, 1.77, 1.34], [0.0, 1.77, 28.21], [2.11, 5.2, 0.0], [0.0, 6.93, 1.34], [0.0, 6.93, 28.21], [6.32, 5.2, 0.0], [4.21, 6.93, 1.34], [4.21, 6.93, 28.21], [-2.11, 7.79, 0.0], [-4.21, 9.49, 1.37], [-4.21, 9.49, 28.17], [2.11, 2.63, 0.0], [0.0, 4.33, 1.37], [0.0, 4.33, 28.17], [2.11, 7.79, 0.0], [0.0, 9.49, 1.37], [0.0, 9.49, 28.17], [6.32, 7.79, 0.0], [4.21, 9.49, 1.37], [4.21, 9.49, 28.17], [-2.1, 8.62, 2.48], [-4.21, 5.17, 3.73], [-2.1, 6.88, 4.95], [-4.21, 8.59, 6.18], [-2.1, 5.14, 7.38], [-4.22, 6.85, 8.61], [-2.11, 8.57, 9.83], [-4.21, 10.27, 11.05], [-2.1, 6.83, 12.22], [-4.22, 8.57, 13.43], [-2.09, 10.26, 14.75], [-4.21, 8.62, 16.09], [-2.1, 6.88, 17.32], [-4.21, 10.33, 18.49], [-2.1, 8.62, 19.71], [-4.21, 6.89, 20.94], [-2.1, 5.18, 22.16], [-4.21, 8.62, 23.37], [-2.1, 6.9, 24.6], [-4.21, 5.18, 25.82], [-2.1, 8.62, 27.06], [2.11, 3.46, 2.48], [0.0, 0.01, 3.73], [2.11, 1.72, 4.95], [0.0, 3.44, 6.18], [2.1, -0.02, 7.4], [0.0, 1.69, 8.61], [2.1, 3.41, 9.84], [0.01, 5.12, 11.05], [2.05, 1.65, 12.35], [0.0, 3.29, 13.45], [2.08, 5.14, 14.77], [0.01, 3.4, 16.1], [2.11, 1.72, 17.22], [0.01, 5.16, 18.5], [2.11, 3.46, 19.71], [0.01, 1.73, 20.94], [2.11, 0.02, 22.15], [0.0, 3.46, 23.37], [2.11, 1.74, 24.6], [0.0, 0.02, 25.82], [2.11, 3.46, 27.06], [2.11, 8.62, 2.48], [0.0, 5.17, 3.73], [2.11, 6.88, 4.95], [0.0, 8.6, 6.19], [2.11, 5.15, 7.39], [0.01, 6.86, 8.6], [2.12, 8.57, 9.84], [0.0, 10.32, 11.14], [2.11, 6.84, 12.3], [0.02, 8.6, 13.42], [2.14, 10.32, 14.75], [0.03, 8.6, 16.08], [2.1, 6.88, 17.24], [0.01, 10.34, 18.46], [2.11, 8.62, 19.71], [0.01, 6.9, 20.94], [2.11, 5.18, 22.16], [0.0, 8.62, 23.36], [2.11, 6.9, 24.6], [0.0, 5.18, 25.82], [2.11, 8.62, 27.06], [6.32, 8.62, 2.48], [4.22, 5.17, 3.73], [6.32, 6.88, 4.95], [4.22, 8.59, 6.18], [6.33, 5.14, 7.4], [4.22, 6.85, 8.61], [6.33, 8.57, 9.83], [4.22, 10.27, 11.05], [6.39, 6.81, 12.34], [4.22, 8.55, 13.42], [6.33, 10.2, 14.76], [4.21, 8.6, 16.11], [6.34, 6.88, 17.23], [4.22, 10.32, 18.5], [6.32, 8.61, 19.72], [4.22, 6.89, 20.94], [6.32, 5.18, 22.15], [4.22, 8.62, 23.37], [6.32, 6.9, 24.6], [4.22, 5.18, 25.82], [6.32, 8.62, 27.06], [-2.1, 6.05, 2.51], [-4.21, 7.74, 3.78], [-2.1, 9.46, 4.96], [-4.21, 6.01, 6.18], [-2.11, 7.72, 7.39], [-4.21, 9.44, 8.6], [-2.1, 5.99, 9.81], [-4.23, 7.69, 10.99], [-2.11, 9.41, 12.24], [-4.19, 5.99, 13.38], [-4.18, 6.04, 16.16], [-2.1, 9.47, 17.27], [-4.21, 7.75, 18.55], [-2.1, 6.03, 19.74], [-4.21, 9.48, 20.94], [-2.1, 7.76, 22.16], [-4.21, 6.03, 23.37], [-2.1, 9.48, 24.59], [-4.21, 7.76, 25.77], [-2.1, 6.06, 27.04], [2.11, 0.89, 2.51], [0.0, 2.58, 3.78], [2.11, 4.3, 4.96], [0.0, 0.85, 6.18], [2.11, 2.56, 7.39], [0.0, 4.29, 8.59], [2.09, 0.82, 9.83], [0.01, 2.55, 11.02], [2.1, 4.24, 12.27], [2.12, 2.57, 14.77], [0.02, 0.84, 16.07], [2.12, 4.29, 17.28], [0.01, 2.6, 18.54], [2.11, 0.87, 19.72], [0.0, 4.32, 20.95], [2.11, 2.6, 22.16], [0.0, 0.87, 23.36], [2.11, 4.32, 24.59], [0.0, 2.6, 25.77], [2.11, 0.9, 27.04], [2.11, 6.05, 2.51], [0.0, 7.75, 3.78], [2.11, 9.46, 4.96], [0.0, 6.01, 6.17], [2.11, 7.72, 7.39], [0.0, 9.44, 8.61], [2.11, 5.99, 9.82], [0.01, 7.72, 11.0], [2.11, 9.4, 12.26], [-0.01, 6.0, 13.39], [2.15, 7.72, 14.76], [-0.01, 6.03, 16.16], [2.11, 9.45, 17.27], [0.01, 7.76, 18.55], [2.11, 6.03, 19.73], [0.0, 9.48, 20.94], [2.11, 7.76, 22.16], [0.0, 6.04, 23.37], [2.11, 9.48, 24.59], [0.0, 7.76, 25.77], [2.11, 6.06, 27.04], [6.32, 6.05, 2.51], [4.21, 7.74, 3.78], [6.32, 9.46, 4.96], [4.22, 6.01, 6.18], [6.32, 7.72, 7.39], [4.22, 9.44, 8.6], [6.34, 5.98, 9.83], [4.24, 7.69, 10.99], [6.34, 9.38, 12.25], [4.22, 6.0, 13.39], [6.28, 7.69, 14.78], [4.2, 6.04, 16.15], [6.32, 9.44, 17.3], [4.22, 7.75, 18.55], [6.33, 6.03, 19.72], [4.22, 9.48, 20.95], [6.32, 7.75, 22.16], [4.22, 6.03, 23.37], [6.32, 9.48, 24.59], [4.21, 7.76, 25.77], [6.32, 6.06, 27.04], [-2.09, 7.62, 14.76]], "top_of_the_easiest_route_A": [[-2.11, 5.2, 0.0], [-4.21, 6.93, 1.34], [-4.21, 6.93, 28.21], [2.11, 0.04, 0.0], [0.0, 1.77, 1.34], [0.0, 1.77, 28.21], [2.11, 5.2, 0.0], [0.0, 6.93, 1.34], [0.0, 6.93, 28.21], [6.32, 5.2, 0.0], [4.21, 6.93, 1.34], [4.21, 6.93, 28.21], [-2.11, 7.79, 0.0], [-4.21, 9.49, 1.37], [-4.21, 9.49, 28.17], [2.11, 2.63, 0.0], [0.0, 4.33, 1.37], [0.0, 4.33, 28.17], [2.11, 7.79, 0.0], [0.0, 9.49, 1.37], [0.0, 9.49, 28.17], [6.32, 7.79, 0.0], [4.21, 9.49, 1.37], [4.21, 9.49, 28.17], [-2.1, 8.62, 2.48], [-4.21, 5.17, 3.72], [-2.1, 6.88, 4.94], [-4.21, 8.6, 6.17], [-2.1, 5.15, 7.38], [-4.21, 6.86, 8.6], [-2.1, 8.58, 9.83], [-4.2, 10.28, 11.04], [-2.06, 6.87, 12.26], [-4.2, 8.58, 13.42], [-2.09, 10.3, 14.8], [-4.18, 8.64, 16.12], [-2.11, 6.85, 17.26], [-4.19, 10.32, 18.5], [-2.09, 8.6, 19.74], [-4.22, 6.88, 20.96], [-2.11, 5.17, 22.16], [-4.21, 8.62, 23.38], [-2.1, 6.89, 24.6], [-4.21, 5.18, 25.82], [-2.11, 8.62, 27.07], [2.11, 3.46, 2.48], [0.0, 0.01, 3.73], [2.11, 1.72, 4.94], [0.01, 3.44, 6.17], [2.11, -0.01, 7.38], [0.01, 1.7, 8.6], [2.12, 3.41, 9.83], [0.0, 5.12, 11.04], [2.13, 1.68, 12.31], [0.01, 3.37, 13.45], [2.12, 5.11, 14.78], [0.01, 3.25, 16.1], [2.23, 1.9, 17.33], [-0.01, 5.15, 18.52], [2.11, 3.47, 19.73], [0.01, 1.73, 20.96], [2.11, 0.02, 22.16], [0.0, 3.46, 23.38], [2.11, 1.74, 24.61], [0.0, 0.02, 25.82], [2.11, 3.46, 27.07], [2.11, 8.62, 2.48], [0.0, 5.17, 3.72], [2.11, 6.88, 4.94], [0.0, 8.6, 6.17], [2.11, 5.15, 7.38], [0.01, 6.86, 8.59], [2.12, 8.57, 9.8], [0.01, 10.3, 11.08], [2.11, 6.83, 12.27], [0.0, 8.54, 13.41], [2.21, 10.24, 14.56], [-0.09, 8.35, 16.06], [2.12, 6.99, 17.26], [-0.07, 10.32, 18.66], [2.12, 8.63, 19.64], [0.0, 6.88, 20.94], [2.11, 5.18, 22.16], [0.0, 8.61, 23.39], [2.11, 6.9, 24.6], [0.0, 5.18, 25.82], [2.11, 8.62, 27.07], [6.32, 8.62, 2.48], [4.22, 5.17, 3.72], [6.32, 6.88, 4.94], [4.22, 8.6, 6.17], [6.33, 5.15, 7.39], [4.22, 6.86, 8.59], [6.34, 8.57, 9.84], [4.22, 10.28, 11.0], [6.35, 6.85, 12.32], [4.2, 8.49, 13.42], [6.43, 10.25, 14.82], [4.11, 8.66, 16.12], [6.37, 6.85, 17.23], [4.15, 10.28, 18.47], [6.33, 8.6, 19.72], [4.21, 6.89, 20.95], [6.32, 5.17, 22.17], [4.21, 8.62, 23.37], [6.32, 6.89, 24.6], [4.21, 5.18, 25.82], [6.32, 8.62, 27.07], [-2.1, 6.05, 2.51], [-4.21, 7.74, 3.77], [-2.1, 9.46, 4.95], [-4.21, 6.01, 6.17], [-2.1, 7.73, 7.38], [-4.2, 9.45, 8.59], [-2.09, 6.0, 9.8], [-4.2, 7.72, 10.99], [-2.09, 9.43, 12.26], [-2.12, 7.72, 14.78], [-4.21, 6.07, 16.13], [-2.05, 9.46, 17.28], [-4.18, 7.75, 18.58], [-2.12, 6.01, 19.73], [-4.21, 9.48, 20.96], [-2.1, 7.74, 22.17], [-4.21, 6.03, 23.37], [-2.1, 9.48, 24.6], [-4.21, 7.76, 25.77], [-2.11, 6.06, 27.04], [2.11, 0.89, 2.51], [0.0, 2.59, 3.77], [2.11, 4.3, 4.95], [0.01, 0.85, 6.17], [2.11, 2.57, 7.38], [0.01, 4.28, 8.59], [2.11, 0.84, 9.8], [0.03, 2.54, 11.02], [2.1, 4.25, 12.26], [0.01, 0.8, 13.51], [2.15, 2.56, 14.81], [1.09, -0.02, 16.62], [2.12, 4.34, 17.3], [0.01, 2.57, 18.52], [2.1, 0.87, 19.73], [0.0, 4.32, 20.96], [2.11, 2.61, 22.18], [0.0, 0.87, 23.38], [2.11, 4.32, 24.6], [-0.0, 2.6, 25.77], [2.11, 0.9, 27.04], [2.11, 6.05, 2.51], [0.0, 7.75, 3.77], [2.11, 9.46, 4.95], [0.01, 6.01, 6.17], [2.11, 7.73, 7.38], [0.0, 9.45, 8.59], [2.11, 5.99, 9.8], [0.01, 7.71, 10.98], [2.1, 9.39, 12.2], [0.02, 5.98, 13.39], [2.07, 7.67, 14.76], [0.02, 5.93, 16.17], [0.01, 7.75, 18.54], [2.11, 6.04, 19.72], [0.02, 9.45, 20.99], [2.11, 7.75, 22.16], [-0.0, 6.03, 23.38], [2.11, 9.48, 24.6], [0.0, 7.76, 25.78], [2.11, 6.06, 27.04], [6.32, 6.05, 2.51], [4.22, 7.74, 3.77], [6.32, 9.46, 4.95], [4.22, 6.01, 6.17], [6.33, 7.73, 7.38], [4.22, 9.44, 8.58], [6.34, 6.0, 9.82], [4.22, 7.7, 10.98], [6.34, 9.4, 12.25], [4.21, 5.98, 13.39], [6.27, 7.7, 14.78], [4.23, 6.06, 16.16], [6.3, 9.42, 17.28], [4.24, 7.73, 18.55], [6.32, 6.02, 19.76], [4.2, 9.47, 20.94], [6.32, 7.75, 22.16], [4.22, 6.03, 23.37], [6.32, 9.48, 24.59], [4.21, 7.76, 25.77], [6.32, 6.06, 27.04], [-4.12, 5.95, 13.49]]}, "notes_on_the_results": {"doubts": ["For W in place of Rh, with one Rh vacancy, at the boundary: in this narrow cell it can travel through its periodic image, by a closed row of displaced atoms or by leaving a part of itself behind, which is no lone defect's route. Such forms, and the hops whose proposed paths do so, were set aside. ", "For W in place of Rh, with one Rh vacancy, at the boundary: its route along [11-1] passes a form with an atom on another element's site, and such routes weren't sought systematically."]}, "run_times": ["search for forms and paths on the learned potential PET-MAD, 2 runs (191 atoms): 2,110 to 2,771 s each on 16 vCPUs (AMD EPYC, Intel Xeon).", "force constants on the learned potential PET-MAD, from which DFT's optimiser starts, 9 runs (191 atoms): 57 to 409 s each on 8 vCPUs (AMD EPYC, Intel Xeon).", "r²SCAN relaxations of forms, paths and saddles in the DFT code, 11 runs (191 atoms): 27 to 110 s each on one H100.", "search for forms and paths on the learned potential PET-MAD, 13 runs (127 to 191 atoms): 2 to 238 s each on 8 vCPUs (AMD EPYC, Intel Xeon).", "r²SCAN single point, with a search for lower electronic states, in the DFT code, 14 runs (127 to 432 atoms): 30 to 139 s each on one H100.", "PBEsol stresses of the perfect crystal, for its lattice, in the DFT code (2 atoms): 10 s on 16 vCPUs (AMD EPYC).", "PBEsol single point, with a search for lower electronic states, in the DFT code, 5 runs (127 to 191 atoms): 18 to 26 s each on one H100.", "RPBE stresses of the perfect crystal, for its lattice, in the DFT code (2 atoms): 8 s on 16 vCPUs (AMD EPYC).", "RPBE single point, with a search for lower electronic states, in the DFT code, 5 runs (127 to 191 atoms): 19 to 44 s each on one H100.", "r²SCAN single point, with a search for lower electronic states, in the DFT code, 2 runs (128 to 192 atoms): 207 to 923 s each on 16 vCPUs (AMD EPYC).", "PBEsol single point, with a search for lower electronic states, in the DFT code, 2 runs (128 to 192 atoms): 87 to 437 s each on 16 vCPUs (AMD EPYC).", "RPBE single point, with a search for lower electronic states, in the DFT code, 2 runs (128 to 192 atoms): 80 to 378 s each on 16 vCPUs (AMD EPYC).", "r²SCAN relaxations of forms, paths and saddles in the DFT code, 5 runs (127 atoms): 295 to 760 s each on 8 vCPUs (AMD EPYC 9755).", "r²SCAN relaxation (127 atoms): 144 s on 8 vCPUs (AMD EPYC 9755).", "r²SCAN relaxation (431 atoms): 15 s on one H100."]}